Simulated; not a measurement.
{"material": "amorphous SiO₂/largely crystalline HfO₂ with an oxide layer of 50% Ca and 50% Na", "family": "dipole layers between amorphous silica and largely crystalline hafnia", "design": {"dopant": "Na", "codopant": "Ca", "share": 50}, "added_cations_1e14_per_cm2": {"Ca": 3.63, "Na": 3.63}, "method": "Learned potentials made this structure. NEP89 quenched the two films, and PET-MAD relaxed them, and then, with every mass set to 25 u, melted the middle of the stack at 5000 K, held it at 3200 K for 4.5 ps, cooled it to 1400 K in 9 ps and then to 100 K, and relaxed it. r²SCAN at 500 eV (PAW, Γ point, dipole correction) then relaxed it for up to 12 steps, towards 0.12 eV/Å. Atoms tagged 0 stayed where the potentials put them, and those tagged 2 moved as one body. The undoped stacks' and crystalline oxides' values were calculated beforehand in the DFT code, with the same PAW files. A threshold shift is the vacuum step of a blank, which is the same stack with a layer of HfO₂, less this stack's.", "check_against_measurements": "This method missed its check: for six elements, differences between mean shifts were 0.32 V off, where 0.25 was allowed and predicting no change gives 0.44. That supports a large change's direction, and not its size. The other quantities are unchecked. No measured shift was compared for Ca. No measured shift was compared for Na.", "limits": "There is no silicon channel, gate metal or fixed charge, and the layer was put at the interface by hand. The potentials have no explicit long-range electrostatics. PET-MAD's energies favour large dipoles more than r²SCAN's do, so it probably exaggerates differences between layers. The slab's free faces can set its gap. The melt's height is fixed by an assumed volume for each oxide, which the added thickness mostly repeats.", "note": "This is one small glass. Its step scatters from glass to glass by 0.6 to 1.2 V, depending on the layer, so only the mean of many is a prediction. A state's shares are as the DFT code divides it among the atoms, and another division would give other shares.", "zero_of_the_shifts": "The blank only adds HfO₂ to HfO₂, which should shift nothing, yet its vacuum step lies 0.26 ± 0.05 V from that of the stack with no layer, for an unknown cause. So the zero of these shifts is unsure by about that much, and those from the blank were mostly more negative than the measured ones.", "threshold_shift_of_all_cells_V": {"mean": -1.185, "standard_error": 0.087, "cells": 128, "mean_from_the_stack_with_no_layer": -0.92}, "r2SCAN": {"vacuum_step_hafnia_less_silica_eV": 0.79, "slab_gap_eV": 3.587, "highest_filled_state_shares": {"O": 0.95, "Si": 0.0, "Hf": 0.04, "Ca": 0.0, "Na": 0.0}, "lowest_empty_state_shares": {"O": 0.64, "Si": 0.24, "Hf": 0.0, "Ca": 0.01, "Na": 0.11}, "threshold_shift_V": -2.48, "largest_force_left_eV_per_angstrom": 0.074, "dopants": {"Ca": {"effective_coordination_number": 4.72, "oxygen_bond_angstrom": 2.309, "share_of_its_oxygens_on_Si": 0.61, "share_of_its_oxygens_on_Hf": 0.44}, "Na": {"effective_coordination_number": 3.02, "oxygen_bond_angstrom": 2.294, "share_of_its_oxygens_on_Si": 0.73, "share_of_its_oxygens_on_Hf": 0.36}}, "Si_O_Si_bridges": 41, "oxygens_on_one_Si": 14, "O_O_bonds": 0}, "structure_from_the_learned_potentials": {"cell_angstrom": [10.5, 10.5, 28.0], "elements": "O O O O O O O O O Si O O Si Si O Si Si Si O O O O O O O Si O O O O O Si O O O O O O O O O O Si Si Si O Si O O O Si O O O Si Si O O Si Si Si O Si O Si Si O O Si O Si Si O Hf O O O O O O O Hf Hf O O O Hf Hf O Hf O O O Hf Hf O Hf O O O Hf O O O O O O Hf O O O O Hf O O Hf O Hf Hf O O O O Hf O Hf O O O O O Hf O Hf Hf O Hf Hf O Hf O Hf O O O O O Ca Ca Na O Ca Na O O Na Na Ca", "tags": "10010001001010111010110111011000110111100011001000000010111011111011000022212112122111212112221111111212121121222111112212211211122222122122212211111111111111", "positions_angstrom": [[2.407, 2.104, 10.299], [7.977, 2.748, 6.662], [0.426, 9.484, 7.244], [9.783, 7.817, 13.668], [2.584, 2.646, 5.535], [4.185, 0.449, 5.996], [9.515, 9.741, 5.058], [1.291, 5.555, 9.449], [2.039, 4.202, 7.561], [7.746, 1.691, 7.858], [0.611, 7.639, 10.447], [6.371, 1.012, 7.401], [2.59, 0.861, 9.29], [0.568, 9.525, 5.618], [9.461, 2.128, 19.192], [5.227, 4.855, 9.537], [0.037, 6.113, 10.362], [9.56, 9.828, 8.032], [6.739, 10.301, 9.918], [1.297, 8.131, 5.121], [8.906, 6.154, 9.764], [4.13, 0.406, 9.521], [8.597, 4.931, 5.421], [4.951, 8.398, 10.198], [7.604, 2.232, 9.357], [3.335, 3.146, 11.202], [0.085, 3.268, 6.033], [7.018, 7.707, 11.847], [5.627, 5.939, 10.656], [8.351, 9.051, 7.277], [9.152, 0.88, 7.862], [5.559, 10.349, 6.654], [4.022, 2.433, 12.539], [10.248, 5.438, 11.77], [2.138, 6.81, 7.296], [1.685, 10.099, 9.791], [9.657, 9.487, 9.594], [6.328, 3.935, 12.93], [2.542, 4.394, 11.696], [9.245, 4.48, 8.005], [2.243, 1.184, 7.687], [7.773, 6.522, 7.372], [5.536, 7.428, 11.384], [3.403, 7.552, 13.809], [9.147, 3.828, 6.496], [1.614, 5.299, 5.238], [5.684, 2.49, 12.77], [8.038, 7.598, 5.035], [1.598, 0.23, 5.285], [6.657, 4.666, 8.632], [1.607, 3.85, 6.043], [4.051, 5.562, 8.554], [10.165, 6.702, 6.401], [6.602, 9.758, 5.514], [7.364, 1.208, 10.622], [1.216, 6.734, 5.961], [1.898, 7.794, 13.118], [3.766, 8.829, 14.725], [5.277, 9.793, 9.474], [2.69, 1.112, 6.118], [0.224, 2.335, 18.134], [3.278, 6.113, 14.449], [0.514, 9.231, 10.475], [4.462, 7.472, 12.559], [0.6, 8.746, 13.467], [8.066, 5.465, 8.552], [4.558, 3.539, 10.111], [6.051, 1.486, 14.003], [8.619, 6.443, 5.999], [5.19, 9.317, 7.886], [2.451, 5.576, 8.309], [8.099, 9.102, 5.665], [5.602, 4.003, 21.148], [4.132, 7.503, 22.535], [2.836, 2.256, 22.91], [7.02, 5.752, 19.371], [5.278, 9.253, 22.96], [7.357, 7.107, 17.211], [1.743, 5.732, 19.329], [8.131, 4.004, 20.958], [9.535, 5.914, 18.912], [6.718, 5.753, 21.438], [1.468, 2.256, 21.435], [5.231, 0.722, 16.568], [9.92, 7.093, 16.426], [4.74, 4.06, 17.185], [1.469, 9.255, 21.433], [3.181, 7.466, 18.852], [0.03, 2.253, 22.962], [6.927, 0.342, 15.36], [0.296, 9.611, 12.036], [2.837, 9.258, 22.908], [2.835, 5.759, 22.909], [4.132, 0.503, 22.538], [3.134, 4.043, 18.655], [4.279, 9.283, 18.705], [5.831, 5.737, 17.736], [1.902, 7.418, 17.367], [4.129, 2.134, 18.756], [6.098, 1.764, 11.395], [8.293, 0.398, 18.831], [2.882, 7.505, 20.95], [6.896, 2.17, 19.324], [5.277, 5.752, 22.96], [1.741, 9.311, 19.327], [8.086, 5.756, 22.914], [1.586, 2.346, 19.098], [5.825, 2.372, 17.645], [0.352, 4.005, 21.148], [7.445, 6.331, 14.457], [0.353, 7.505, 21.147], [0.03, 9.255, 22.96], [9.383, 7.504, 22.54], [0.937, 9.819, 14.586], [0.252, 1.168, 17.072], [8.506, 4.107, 18.886], [4.596, 7.26, 17.181], [0.649, 5.83, 17.55], [4.131, 4.002, 22.538], [8.132, 0.505, 20.956], [8.479, 9.869, 14.612], [8.088, 2.256, 22.915], [8.133, 7.504, 20.956], [3.004, 0.327, 18.779], [4.304, 5.699, 19.124], [6.719, 2.255, 21.44], [7.092, 9.29, 19.336], [2.797, 10.361, 16.863], [6.383, 8.98, 15.72], [2.882, 0.505, 20.952], [5.604, 0.505, 21.148], [9.384, 0.503, 22.539], [0.353, 0.505, 21.144], [1.467, 5.756, 21.434], [4.529, 9.184, 16.562], [5.278, 2.254, 22.965], [6.72, 9.254, 21.438], [8.297, 7.741, 15.358], [5.606, 7.504, 21.147], [9.382, 4.004, 22.542], [8.087, 9.257, 22.913], [8.366, 7.632, 18.82], [2.879, 4.005, 20.954], [0.029, 5.755, 22.963], [9.391, 9.295, 18.287], [2.057, 4.464, 17.084], [10.175, 3.819, 17.63], [0.738, 9.315, 16.878], [8.42, 9.359, 12.326], [10.101, 1.037, 14.936], [8.57, 0.882, 11.555], [7.915, 5.583, 12.44], [5.436, 7.14, 7.569], [7.196, 4.045, 17.402], [7.694, 1.177, 17.022], [5.312, 5.234, 14.43], [2.956, 0.49, 14.502], [1.503, 5.388, 13.243]]}, "structure_after_r2SCAN": {"cell_angstrom": [10.5, 10.5, 28.0], "elements": "O O O O O O O O O Si O O Si Si O Si Si Si O O O O O O O Si O O O O O Si O O O O O O O O O O Si Si Si O Si O O O Si O O O Si Si O O Si Si Si O Si O Si Si O O Si O Si Si O Hf O O O O O O O Hf Hf O O O Hf Hf O Hf O O O Hf Hf O Hf O O O Hf O O O O O O Hf O O O O Hf O O Hf O Hf Hf O O O O Hf O Hf O O O O O Hf O Hf Hf O Hf Hf O Hf O Hf O O O O O Ca Ca Na O Ca Na O O Na Na Ca", "tags": "10010001001010111010110111011000110111100011001000000010111011111011000022212112122111212112221111111212121121222111112212211211122222122122212211111111111111", "positions_angstrom": [[2.434, 2.141, 10.297], [7.977, 2.748, 6.662], [0.426, 9.484, 7.244], [9.739, 7.85, 13.645], [2.584, 2.646, 5.535], [4.185, 0.449, 5.996], [9.515, 9.741, 5.058], [1.281, 5.566, 9.432], [2.039, 4.202, 7.561], [7.746, 1.691, 7.858], [0.636, 7.666, 10.426], [6.371, 1.012, 7.401], [2.592, 0.887, 9.297], [0.568, 9.525, 5.618], [9.389, 2.155, 19.236], [5.236, 4.876, 9.545], [0.05, 6.146, 10.355], [9.56, 9.828, 8.032], [6.754, 10.306, 9.863], [1.297, 8.131, 5.121], [8.922, 6.167, 9.75], [4.14, 0.444, 9.48], [8.597, 4.931, 5.421], [4.912, 8.458, 10.223], [7.582, 2.237, 9.353], [3.372, 3.187, 11.189], [0.085, 3.268, 6.033], [7.018, 7.753, 11.812], [5.596, 6.004, 10.625], [8.351, 9.051, 7.277], [9.152, 0.88, 7.862], [5.559, 10.349, 6.654], [4.062, 2.514, 12.534], [10.281, 5.488, 11.773], [2.138, 6.81, 7.296], [1.686, 10.134, 9.805], [9.666, 9.491, 9.59], [6.394, 3.977, 12.789], [2.589, 4.462, 11.632], [9.245, 4.48, 8.005], [2.243, 1.184, 7.687], [7.773, 6.522, 7.372], [5.521, 7.477, 11.387], [3.405, 7.592, 13.832], [9.147, 3.828, 6.496], [1.614, 5.299, 5.238], [5.728, 2.53, 12.744], [8.038, 7.598, 5.035], [1.598, 0.23, 5.285], [6.657, 4.666, 8.632], [1.607, 3.85, 6.043], [4.051, 5.562, 8.554], [10.165, 6.702, 6.401], [6.602, 9.758, 5.514], [7.364, 1.195, 10.608], [1.216, 6.734, 5.961], [1.888, 7.816, 13.152], [3.735, 8.86, 14.764], [5.275, 9.819, 9.465], [2.69, 1.112, 6.118], [0.145, 2.374, 18.182], [3.317, 6.129, 14.429], [0.515, 9.258, 10.488], [4.461, 7.54, 12.574], [0.575, 8.757, 13.49], [8.066, 5.465, 8.552], [4.61, 3.539, 10.107], [6.104, 1.616, 14.038], [8.619, 6.443, 5.999], [5.19, 9.317, 7.886], [2.451, 5.576, 8.309], [8.099, 9.102, 5.665], [5.521, 4.043, 21.194], [4.052, 7.544, 22.582], [2.756, 2.297, 22.957], [6.94, 5.798, 19.408], [5.198, 9.293, 23.007], [7.294, 7.126, 17.238], [1.666, 5.769, 19.367], [8.051, 4.045, 21.004], [9.452, 5.963, 18.93], [6.638, 5.793, 21.485], [1.387, 2.297, 21.482], [5.154, 0.786, 16.552], [9.871, 7.108, 16.404], [4.652, 4.093, 17.238], [1.389, 9.295, 21.48], [3.099, 7.507, 18.904], [-0.05, 2.293, 23.008], [6.87, 0.39, 15.407], [0.297, 9.62, 12.048], [2.757, 9.298, 22.954], [2.755, 5.8, 22.956], [4.052, 0.544, 22.584], [3.05, 4.078, 18.699], [4.212, 9.342, 18.758], [5.737, 5.769, 17.787], [1.831, 7.447, 17.414], [4.055, 2.159, 18.789], [6.085, 1.663, 11.426], [8.218, 0.429, 18.887], [2.802, 7.545, 20.997], [6.818, 2.204, 19.358], [5.196, 5.793, 23.007], [1.665, 9.341, 19.364], [8.006, 5.796, 22.961], [1.504, 2.401, 19.145], [5.743, 2.408, 17.684], [0.271, 4.046, 21.195], [7.406, 6.381, 14.457], [0.272, 7.546, 21.194], [-0.05, 9.295, 23.007], [9.302, 7.545, 22.587], [0.88, 9.829, 14.619], [0.21, 1.208, 17.119], [8.422, 4.145, 18.932], [4.533, 7.318, 17.246], [0.57, 5.863, 17.593], [4.05, 4.043, 22.585], [8.052, 0.545, 21.003], [8.415, 9.898, 14.651], [8.008, 2.297, 22.962], [8.053, 7.544, 21.003], [2.923, 0.366, 18.838], [4.223, 5.741, 19.169], [6.639, 2.296, 21.487], [7.007, 9.331, 19.373], [2.741, 10.385, 16.918], [6.332, 9.03, 15.784], [2.801, 0.546, 20.998], [5.524, 0.546, 21.195], [9.304, 0.544, 22.586], [0.273, 0.545, 21.191], [1.387, 5.797, 21.481], [4.473, 9.226, 16.626], [5.198, 2.294, 23.012], [6.64, 9.295, 21.484], [8.226, 7.77, 15.42], [5.526, 7.544, 21.194], [9.302, 4.044, 22.589], [8.007, 9.298, 22.96], [8.26, 7.665, 18.88], [2.799, 4.045, 21.001], [-0.051, 5.796, 23.01], [9.301, 9.314, 18.32], [1.973, 4.488, 17.127], [10.087, 3.853, 17.679], [0.672, 9.332, 16.944], [8.404, 9.401, 12.393], [10.02, 1.041, 15.012], [8.6, 0.888, 11.505], [7.982, 5.678, 12.466], [5.432, 7.135, 7.605], [7.116, 4.076, 17.445], [7.632, 1.192, 17.067], [5.351, 5.214, 14.397], [2.85, 0.537, 14.71], [1.549, 5.425, 13.221]]}, "run_times": ["melt and quench of 2 cells with the learned potential PET-MAD, 64 runs (158 atoms): 2,185 to 5,118 s each on 4 vCPUs (AMD EPYC, Intel Xeon).", "r²SCAN relaxation, 128 runs (158 atoms): 114 to 1,376 s each on 16 vCPUs (AMD EPYC, Intel Xeon).", "HSE06 single point, 4 runs (158 atoms): 381 to 628 s each on 16 vCPUs (AMD EPYC)."]}